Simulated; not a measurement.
{"formula": "LaAu4In2", "space_group": "I4/mmm", "property": "relaxed structure and formation energy", "method": {"name": "r²SCAN", "program": "our DFT code", "known_error": "On alloys and other crystals with few anions or none in our tests, it missed measured formation enthalpies by 0.05 eV per atom and volumes by 1.5% on average. Its competing phases and elements may have used one too. Put on one zero, their energies agreed within 0.13 meV per atom in nine of ten, but about one magnetic run in fifty ended in another state."}, "notes": ["A learned potential took the relaxation's first steps, and DFT finished it. No distortion of lower symmetry was looked for, except any that an order of spins or orbitals brings, so the crystal may be unstable against one.", "The values with spin–orbit coupling rest on a further run, with no atom moved. All the others leave it out. In our tests on six compounds, our DFT code and VASP differed by 0.01 eV per atom on average in the coupling's effect on the formation energy.", "The hull is built from a list of measured and predicted phases of these elements, in the same method. Most of those were relaxed by a learned potential and then loosely by DFT, which in a few left the potential's cell as it was.", "In our tests the cohesive energies of 22 transition metals missed by 0.4 eV per atom on average, and a compound carries its elements' errors in proportion.", "The states at the Fermi level are averaged over about 0.1 eV.", "The formation energy is relative to double hcp La, fcc Au and tetragonal In.", "Our list of phases has no other structure of this formula, so none was compared."], "values": {"formation_energy_eV_per_atom": -0.57, "energy_above_hull_meV_per_atom": 18, "cohesive_energy_eV_per_atom": 3.77, "band_gap_eV": 0.0, "states_at_fermi_level_per_eV_per_atom": 0.29, "unenhanced_sommerfeld_coefficient_mJ_per_K2_per_mol_of_atoms": 0.69, "density_g_per_cm3": 12.96, "volume_Å3_per_atom": 21.16, "magnetic_order": "none", "formation_energy_with_spin_orbit_eV_per_atom": -0.58, "band_gap_with_spin_orbit_eV": 0.0, "states_at_fermi_level_with_spin_orbit_per_eV_per_atom": 0.29, "dimensions_of_bonding": 3, "is_polar": false, "nearest_neighbours_Å": {"Au–Au": 2.8, "In–In": 2.87, "La–Au": 3.1}, "neighbours": {"La": "12 Au (4 at 3.10 and 8 at 3.48 Å)", "Au": "4 Au (2 at 2.80 and 2 at 3.08 Å), 4 In at 2.97 Å and 3 La (1 at 3.10 and 2 at 3.48 Å)", "In": "2 In at 2.87 Å and 8 Au at 2.97 Å"}, "shortest_distances_of_other_pairs_Å": {"La–In": 3.87}, "lowest_mixture_of_other_formulas": [{"formula": "La4Au10In3", "space_group": "Cmce", "share_of_atoms": 0.384, "formation_energy_eV_per_atom": -0.781, "structure_is_by_analogy": true}, {"formula": "LaAu5In", "space_group": "P4/nmm", "share_of_atoms": 0.368, "formation_energy_eV_per_atom": -0.573, "structure_is_by_analogy": true}, {"formula": "AuIn2", "space_group": "Fm-3m", "share_of_atoms": 0.248, "formation_energy_eV_per_atom": -0.312, "structure_is_from": "the Materials Project"}], "energy_above_that_mixture_meV_per_atom": 18}, "structure": {"cell": {"a": 7.19, "c": 5.731}, "sites": [["La", "2a", 0, 0, 0], ["Au", "8h", 0.3053, 0.3053, 0], ["In", "4d", 0, 0.5, 0.25]], "relaxed_in": "r²SCAN", "before_relaxation": {"source": "a calculated one from the Alexandria database", "space_group": "I4/mmm", "cell": {"a": 7.249, "c": 5.792}, "sites": [["La", "2a", 0, 0, 0], ["Au", "8h", 0.3044, 0.3044, 0], ["In", "4d", 0, 0.5, 0.25]]}}, "notes_on_the_results": {"notes": ["The relaxed crystal is itself among the listed phases, one from Alexandria.", "No lower state came from starting with parallel spins."]}, "run_times": {"relaxation_and_ground_state": ["The learned potential PET-MAD, first guess at the structure, which DFT may not use (7 atoms): 10 s on 4 vCPUs (Intel Xeon).", "Our DFT code, r²SCAN single point, 5 runs (7 atoms): from 7 s (6×6×6 k-mesh, light settings) to 13 s (9×9×9 k-mesh) on 4 vCPUs (AMD EPYC), summing to 53 s.", "Our DFT code, r²SCAN relaxation (7 atoms, 256 k-points, 4 steps): 14 s on 4 vCPUs (AMD EPYC).", "Our DFT code, r²SCAN relaxation (7 atoms, 9×9×9 k-mesh, 4 steps): 9 s on 16 vCPUs (AMD EPYC).", "Our DFT code, r²SCAN single point with band energies (7 atoms, 7×7×7 k-mesh, bands at 149 k-points): 19 s on 4 vCPUs (AMD EPYC).", "Our DFT code, r²SCAN single point with density of states (7 atoms, 5×5×5 k-mesh, 10×10×10 k-mesh for the density of states): 24 s on 4 vCPUs (AMD EPYC).", "Our DFT code, r²SCAN+SOC single point with density of states (7 atoms, 5×5×5 k-mesh, 10×10×10 k-mesh for the density of states): 15 s on 16 vCPUs (AMD EPYC).", "Together these used 14 vCPU-minutes."]}}